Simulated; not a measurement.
{"formula": "K3Ce2TiSe6", "space_group": "C2/m", "property": "magnetic ground state among collinear orders", "method": {"name": "r²SCAN+rVV10", "program": "dft", "known_error": "On compounds of Ce, Yb and the actinides in our tests, it told rightly whether a magnet has a net moment or is an antiferromagnet in 29 of 41, and gave moments to 30 of 43 that have no magnetic order. Its competing phases and elements may have used any of our builds. Put on one zero, their energies agreed within 0.13 meV per atom in nine of ten, but about one magnetic run in fifty ended in another state."}, "notes": ["The moments are spins alone, and a site's is that within a sphere whose radius is about 0.4 of its atom's shortest bond.", "A label such as Se1 counts that element's sites, in the structure's order.", "r²SCAN leaves the 4f electron of trivalent Ce at the Fermi level, which can make an insulator a metal. A partly filled 4f shell has several states in r²SCAN, and a calculation can end in one that is up to 0.1 eV per atom above the lowest.", "Beside the open 4f shell of trivalent Ce, Eu or Yb, the gap in r²SCAN+rVV10 usually opens at the 4f levels, and was 4 to 8 times too narrow in our tests on five oxides.", "The moment on Ce is the spin alone, without the orbital moment, which opposes the spin and is usually larger."], "caution": "Some of these results are doubtful; see the notes after them.", "values": {"magnetic_order": "ferromagnetic", "kind_of_order_is_decided_in_this_method": false, "net_moment_μB_per_formula_unit": 3.0, "magnetisation_T": 0.1, "site_moments_μB": {"Ce": 1.01, "Ti": 0.87, "Se1": -0.03}, "list_of_orders": [{"order": "spins opposed in none of the Ti–Ti pairs at 7.28 Å, none of the Ce–Ce pairs at 4.19 Å and all at 7.91 Å", "energy_meV_per_magnetic_atom": -0.1}, {"order": "parallel spins", "energy_meV_per_magnetic_atom": 0}, {"order": "spins opposed in 2/3 of the Ti–Ti pairs at 7.28 Å, half of the Ce–Ce pairs at 4.19 Å and none at 7.91 Å", "energy_meV_per_magnetic_atom": 0.8}, {"order": "Ce opposed to Ti", "energy_meV_per_magnetic_atom": 5.1}]}, "structure": {"cell": {"a": 7.289, "b": 12.609, "c": 7.914, "beta": 107.66}, "sites": [["K", "2a", 0, 0, 0], ["K", "4g", 0, 0.3289, 0], ["Ce", "4h", 0, 0.168, 0.5], ["Ti", "2d", 0, 0.5, 0.5], ["Se", "4i", 0.2653, 0, 0.7025], ["Se", "8j", 0.2247, 0.3457, 0.7072]], "relaxed_in": "r²SCAN+rVV10", "starting_structure": "a calculated one from the Alexandria database"}, "ground_state": {"method": "r²SCAN+rVV10", "program": "dft", "energy_above_hull_meV_per_atom": 44}, "notes_on_the_results": {"notes": ["By their coarse meshes of k-points, the list's energies can be several meV off.", "The magnetic order is undecided, since the lowest states are too close to rank with confidence. One of them has opposed spins and no net moment, and the values are for another.", "This is the lowest state found from 15 collinear starts. The list's distances and energies, per Ce or Ti atom, are from rougher runs with fewer k-points, on the structure relaxed from parallel spins. With the full k-points, and relaxed only where that promised a gain, the best other state lies within 0.1 meV per Ce or Ti atom of it. The gap depends on the order: in r²SCAN+rVV10 and on the same k-points, another state, with opposed spins and no net moment, has a gap that is 0.06 eV wider. The list leaves out further states, from +0.9 up."]}}